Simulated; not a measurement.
{"formula": "ZrSiO4", "space_group": "I4_1/amd", "property": "effective masses", "method": {"name": "r²SCAN without spin–orbit coupling or phonons, as the bare bands' conductivity masses, averaged over each edge's carriers at 300 K", "program": "The DFT code and BoltzTraP2 26.3.1", "known_error": "We have no test on bands as narrow as its electrons', whose masses depend strongly on the functional, and whose real carriers often hop as small polarons, while in our tests the holes' masses of nine semiconductors were 13% off HSE06's."}, "notes": ["A carrier's mass is the harmonic mean over directions.", "The distance to the next band is the least at one k-point, among the states within 0.1 eV of the edge.", "Coordinates of k are in the reciprocal axes of the conventional cell.", "The remaining notes are on the crystal's structure and ground state.", "The gap in r²SCAN is typically 20 to 30% too narrow, by our tests."], "structure": {"origin_choice": 2, "cell": {"a": 6.624, "c": 5.988}, "sites": [["Zr", "4a", 0, 0.75, 0.125], ["Si", "4b", 0, 0.25, 0.375], ["O", "16h", 0, 0.066, 0.1959]], "relaxed_in": "r²SCAN", "starting_structure": "a measured one from the Crystallography Open Database"}, "values": {"electron_mass_mₑ": 3.4, "electron_masses_by_direction_mₑ": {"in the ab plane": 2.5, "along c": 11}, "electron_density_of_states_mass_mₑ": 11, "effective_density_of_conduction_states_at_300_K_per_cm3": 9.2e+20, "conduction_bottom_at": "near k = (0.42, 0.39, 0.45)", "distance_to_the_next_conduction_band_eV": 0.0, "hole_mass_mₑ": 2.4, "hole_masses_by_direction_mₑ": {"in the ab plane": 1.9, "along c": 6.0}, "hole_density_of_states_mass_mₑ": 3.5, "effective_density_of_valence_states_at_300_K_per_cm3": 1.7e+20, "valence_top_at": "Γ", "distance_to_the_next_valence_band_eV": 0.16}, "ground_state": {"method": "r²SCAN", "program": "dft", "energy_above_hull_meV_per_atom": 0, "magnetic_order": "none"}, "run_times": {"this_property": ["r²SCAN single point with band energies, 3 runs (12 atoms, 4×4×4 k-mesh): from 8 s (bands at 23 k-points) to 11 s (bands at 2 k-points) on 4 vCPUs (Intel Xeon), summing to 28 s.", "r²SCAN single point with band energies, 4 runs (12 atoms, 4×4×4 k-mesh): from 4 s (bands at 270 k-points) to 9 s (bands at 320 k-points) on 16 vCPUs (AMD EPYC), summing to 24 s.", "BoltzTraP2, band interpolation and Boltzmann transport (12 atoms, 5 bands, 541 irreducible k-points): 26 s on 4 vCPUs (Intel Xeon).", "Together these used 10 vCPU-minutes."]}}